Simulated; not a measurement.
{"formula": "CrPd12Au3", "space_group": "P4/mmm", "property": "magnetic ground state among collinear orders", "method": {"name": "r²SCAN", "program": "dft", "known_error": "On metals of V to Ni other than oxides and halides in our tests, it told rightly whether a magnet has a net moment or is an antiferromagnet in 82 of 96, made strong magnets' net moments 14% too large on average, and gave moments to 13 of 22 that have no magnetic order. Its competing phases and elements may have used any of our builds. Put on one zero, their energies agreed within 0.13 meV per atom in nine of ten, but about one magnetic run in fifty ended in another state."}, "notes": ["The moments are spins alone, and a site's is that within a sphere whose radius is about 0.4 of its atom's shortest bond.", "The values with spin–orbit coupling rest on a further run, with no atom moved and the spins started along c. All the others leave it out.", "r²SCAN puts the magnetic metals Cr, Fe and Co too low in energy beside many of their compounds, so one that has been made can seem unstable, most of all where that element is among its competing phases.", "Plain r²SCAN's moments in the antiferromagnetic metals that we tested were about right where the measured ones are large, but 1 to 2 μB too high where those are about 2 μB or less. Plain r²SCAN also gives moments, small or large, to many metals that have no magnetic order."], "caution": "Some of these results are doubtful; see the notes after them.", "structure": {"cell": {"a": 3.944, "c": 15.769}, "sites": [["Cr", "1a", 0, 0, 0], ["Pd", "1c", 0.5, 0.5, 0], ["Pd", "1d", 0.5, 0.5, 0.5], ["Pd", "2h", 0.5, 0.5, 0.2463], ["Pd", "4i", 0, 0.5, 0.1191], ["Pd", "4i", 0, 0.5, 0.3736], ["Au", "1b", 0, 0, 0.5], ["Au", "2g", 0, 0, 0.247]], "relaxed_in": "r²SCAN", "starting_structure": "a calculated one from the Alexandria database"}, "values": {"magnetic_order": "antiferromagnetic", "kind_of_order_is_decided_in_this_method": true, "net_moment_μB_per_formula_unit": 0.0, "site_moments_μB": {"Cr": [3.26, -3.26]}, "with_spin_orbit": {"sizes_of_spin_moments_μB": {"Cr": 3.27, "Pd": 0.0}, "net_spin_moment_μB_per_formula_unit": 0.0}, "without_it_on_the_same_k_points": {"sizes_of_spin_moments_μB": {"Cr": 3.27, "Pd": {"from": 0.05, "to": 0.17}}, "net_spin_moment_μB_per_formula_unit": 1.07}, "list_of_orders": [{"order": "the ground state's order (spins opposed in all of the Cr–Cr pairs at 3.96 Å and all at 15.66 Å)", "energy_meV_per_magnetic_atom": -77}, {"order": "spins opposed in all of the Cr–Cr pairs at 3.96 Å and none at 15.66 Å", "energy_meV_per_magnetic_atom": -76}, {"order": "spins opposed in half of the Cr–Cr pairs at 3.96 Å and none at 15.66 Å", "energy_meV_per_magnetic_atom": -14.7}, {"order": "spins opposed in half of the Cr–Cr pairs at 3.96 Å and all at 15.66 Å", "energy_meV_per_magnetic_atom": -11.4}, {"order": "parallel spins", "energy_meV_per_magnetic_atom": 0}]}, "ground_state": {"method": "r²SCAN", "program": "dft", "energy_above_hull_meV_per_atom": 1}, "notes_on_the_results": {"notes": ["By their coarse meshes of k-points, the list's energies can be several meV off.", "Spins are opposed in all of the Cr–Cr pairs at 3.94 Å and in none at 5.58 Å. The spins form alternating (111) layers, 2.7 Å apart.", "This is the lowest state found from six collinear starts. The list's distances and energies, per Cr, are from rougher runs with fewer k-points, on the structure relaxed from parallel spins. With the two compared states relaxed and with the full k-points, this state lies 76 meV per Cr below parallel spins. The list leaves out further states, from −0.3 up."]}}